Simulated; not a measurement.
{"title": "Selective deposition: the packing of a layer of SiMe₂(tBu)(NMe₂) [(tert-butyl)(dimethylamino)dimethylsilane] on amorphous Al₂O₃ with 7.2 OH per nm²", "series": [{"series": "Selective deposition: a layer of SiMe₂(tBu)(NMe₂) [(tert-butyl)(dimethylamino)dimethylsilane] on each surface", "what_changes": "the surface"}, {"series": "Selective deposition: a layer of each inhibitor on amorphous Al₂O₃ with 7.2 OH per nm²", "what_changes": "the inhibitor"}], "layer": "a layer of SiC₆H₁₅ from SiMe₂(tBu)(NMe₂), held by Si–O bonds, in place of some of the face's H", "equation": "SiMe₂(tBu)(NMe₂) + H* → SiC₆H₁₅* + C₂H₇N", "notation": "A star marks what is bound to the surface.", "method": {"slab": "The slab was cut from a glass that the learned potential PET-MAD-S 1.6 quenched from the melt, and that r²SCAN+rVV10 relaxed to zero stress. Its lower part is held, and carries three split water molecules. That potential placed the water, and annealed the slab, and r²SCAN+rVV10 then chose among several forms. For this record DFT relaxed all but the 52 held atoms of the slab's 111 (Al₃₆H₁₄O₆₁), in a periodic cell of 10.36 by 10.70 Å at 90° (1.11 nm²) that is 30 Å high.", "dft": "Plane-wave PAW DFT, with a cutoff of 540 eV (around which the plane waves fade out), the Γ point alone, Gaussian smearing of 0.01 eV and a dipole correction. Each gas is one molecule in a box, at the same cutoff. Structures were converged on r²SCAN+rVV10's own forces, nearly always to 0.04 eV/Å, and to 0.1 unless a doubt says otherwise, by our optimiser, in which a learned potential only chooses the next point. Each energy is then a single point with a search for lower electronic states, magnetic ones included. The values in HSE06-D3(BJ), optB88-vdW, rev-vdW-DF2 and ωB97M-V are such single points on r²SCAN+rVV10's structures, and not those methods' own minima or saddles.", "form": "Its form is the product of a first reaction on the clean face: exchange of its NMe₂ with the face's O–H.", "search": "Molecules were added one at a time, from 261 starts in all, which the potential PET-MAD (PET-MAD-S 1.6, learned from r²SCAN without spin), with D3(BJ) added, relaxed and ranked. In that search each took the lowest site that was left, and the earlier ones kept theirs, though DFT may have preferred other sites at each coverage. The best were also annealed from 450 K with a second learned potential. At each listed coverage DFT took a few steps from the best few of each search, and relaxed the lowest. A lower packing may exist."}, "known_errors": ["This method's transition states missed our check against measurements: r²SCAN+rVV10 put 18 of 19, mostly of small molecules on silicon and metals, lower against the gas than experiments do, and was off by 0.38 eV on average (76% of their mean size, or 3.7 decades in a rate at 250 °C), and rev-vdW-DF2 by 0.30 eV (59%). A second check judged r²SCAN+rVV10's mean errors by pass marks that we fixed beforehand. Its measurements are mostly of small molecules, and its desorptions mostly of weakly bound ones, near 200 K. The 55 free-energy barriers to desorption from metals were 22% off, mostly too high, which passes, but is no better than guessing one value for all (rev-vdW-DF2 was 30% off, mostly too low, and misses). Without Au and Ag r²SCAN+rVV10's error is 32%, which would miss. The 31 on bare oxides and graphite were 18% off, which passes (rev-vdW-DF2 was 29% off, and misses). The 20 prefactors of desorption were 1.5 decades off, mostly too high, which only just passes, but is no better than guessing one value for all. The 16 free-energy barriers to a first reaction on metals were 26% off, mostly too low, which misses (rev-vdW-DF2 was 26% off, mostly too low, and misses). The 14 free-energy barriers to a layer's decomposition on metals were 51% off, mostly too high, which misses, and is no better than guessing one value for all (rev-vdW-DF2 was 50% off, and misses). The worst was four times too high, in a perfect layer that left its fragments no free site, and 3 more layers gave no value. The 10 chances that a precursor reacts at a collision were 4.2 decades off, too high in 8, which misses, and is no better than guessing one value for all (rev-vdW-DF2 was 4.0 decades off, too high in 8, and misses). About half of those references are our estimates from the dose that saturates a face, whereas the calculation is for its best site. The 12 chances that H₂ or CH₄ reacts at a collision with a metal were 1.6 decades off, too high in 12, which passes (rev-vdW-DF2 was 1.0 decades off, too high in 10, and passes). The 43 full layers' densities were 27% off, which misses. On metals the outcome was right for 42 of 43 molecules that react on heating, and 18 of 27 that leave whole, which misses. Another 5 of its slowest cases hadn't ended. No rate was checked for a precursor of Mo, Ru or Hf, on a native oxide, or for any precursor on a layer.", "Of 30 random early layers that were searched again, twice as hard and from another seed, 28 (nine on conductors) were compared in r²SCAN+rVV10, as the other two had since been given another form. The full layer's count changed in 10 (36%), by one molecule in seven and by two in three, so its density is rough. At the same coverage the mean energy of adding moved by 0.05 eV on average (4% of its mean size), either way. The first molecule's moved by over 0.1 eV in five, and by 0.69 eV (32%) at most.", "This is one patch of 1.1 nm² of one glass, whose sites differ from each other and from other patches'.", "Every molecule takes one form, that of the first on the clean face, and counts only if it lies about as close to the face as that. Later reactions, such as further bonds to the face or cross-links, are left out, as are the barriers to adding each molecule. The cell holds a whole number of molecules, so the density comes in steps of 0.90 per nm². A real layer has disorder and gaps that so small a cell can't show.", "Energies are electronic ones, extrapolated to no smearing, with no zero-point, thermal or entropy terms and no spin–orbit coupling. They hold for this slab and coverage, and the slab's size wasn't varied for this case.", "These are calculated steps on ideal slabs, and no forecast of whether or where a film grows, even where the methods agree. A rule that we built on such steps called 22 of 50 published cases of selective deposition rightly (44%), where always saying “no selectivity” gets 25.", "The Al₂O₃ slab isn't in its lowest form. The values here count from the slab as it was prepared, unless they say otherwise."], "coverages": {"about": "An energy of adding is the equation's, for each molecule that was added since the row before, and is negative where that is favourable. Heights are those of each molecule's top atom above the clean face's four highest heavy atoms. The hidden share and the widest opening (a circle's diameter) are of the molecules' van der Waals spheres, seen from straight above. The spacing is the mean distance to the nearest molecule's foot. Charges are Bader's, for each molecule's largest fragment. All but the energies are r²SCAN+rVV10's.", "in_order": [{"molecules": 0, "per_nm2": 0.0, "protons_on_the_face": {"O–H": 8}, "dipole_e_Å": -0.24, "levels_from_the_vacuum_eV": {"highest_filled": -6.73, "lowest_empty": -2.13}}, {"molecules": 1, "per_nm2": 0.9, "energy_of_adding_eV": {"r²SCAN+rVV10": -1.3, "rev-vdW-DF2": -1.17, "optB88-vdW": -1.38, "HSE06-D3(BJ)": -1.39, "ωB97M-V": -1.33}, "bonds_to_the_face": {"Si–O": {"for_each_molecule": 1.0, "mean_Å": 1.62}}, "heights_Å": [4.0], "spacing_Å": 10.4, "hidden_share": 0.37, "widest_opening_Å": 7.0, "charge_e": 0.83, "protons_on_the_face": {"O–H": 7}, "dipole_e_Å": -0.25, "levels_from_the_vacuum_eV": {"highest_filled": -6.01, "lowest_empty": -2.15}}, {"molecules": 2, "per_nm2": 1.8, "is": "the full layer", "bonds_to_the_face": {"Si–O": {"for_each_molecule": 1.0, "mean_Å": 1.64}}, "heights_Å": [3.9, 4.3], "spacing_Å": 5.5, "hidden_share": 0.76, "widest_opening_Å": 3.3, "charge_e": 0.83, "protons_on_the_face": {"O–H": 6}, "dipole_e_Å": -0.28, "levels_from_the_vacuum_eV": {"highest_filled": -6.03, "lowest_empty": -2.18}}, {"molecules": 3, "per_nm2": 2.7, "is": "one more than the full layer", "bonds_to_the_face": {"Si–O": {"for_each_molecule": 1.0, "mean_Å": 1.64}}, "heights_Å": [4.3, 5.0, 5.0], "spacing_Å": 5.2, "hidden_share": 0.91, "widest_opening_Å": 2.3, "charge_e": 0.83, "protons_on_the_face": {"O–H": 5}, "dipole_e_Å": -0.4, "levels_from_the_vacuum_eV": {"highest_filled": -6.14, "lowest_empty": -2.36}}]}, "full_layer": {"criterion": "By our own criterion the layer is full once further molecules would each gain over 0.6 eV less than the first, on average. That includes 0.1 eV, as its first molecule lies deeper than in the separate calculation on the clean face. The rest is the least limit that we use.", "molecules": 2, "per_nm2": 1.8, "count_by_each_method_among_the_listed_coverages": {"r²SCAN+rVV10": 2, "rev-vdW-DF2": 2, "optB88-vdW": 2, "HSE06-D3(BJ)": 2, "ωB97M-V": 2}}, "values": [{"quantity": "the energy of adding the first molecule", "eV": {"r²SCAN+rVV10": -1.3, "rev-vdW-DF2": -1.17, "optB88-vdW": -1.38, "HSE06-D3(BJ)": -1.39, "ωB97M-V": -1.33}, "agreement": "The slab's 5 methods with dispersion agree on the sign, and span 0.22 eV, or 17% of r²SCAN+rVV10's value."}, {"quantity": "the mean energy of adding a molecule, up to the full layer", "eV": {"r²SCAN+rVV10": -1.26, "rev-vdW-DF2": -1.14, "optB88-vdW": -1.37, "HSE06-D3(BJ)": -1.34, "ωB97M-V": -1.3}, "agreement": "The slab's 5 methods with dispersion agree on the sign, and span 0.23 eV, or 18% of r²SCAN+rVV10's value."}], "structure": {"about": "The full layer as r²SCAN+rVV10 relaxed it, in Å, without the hydrogens on carbon. The vacuum lies along +z.", "cell_in_the_plane": [[10.36, 0.0], [-0.07, 10.7]], "molecules": ["Si 11.29 3.24 18.31; C 10.34 3.56 19.89; C 11.96 4.90 17.74; C 12.21 0.70 19.14; C 12.74 2.04 18.63; C 13.69 2.65 19.67; C 13.53 1.79 17.34", "Si 8.41 9.25 18.51; C 8.56 10.91 19.35; C 9.89 8.18 18.92; C 5.61 9.34 18.73; C 6.79 8.42 19.06; C 6.84 8.18 20.58; C 6.57 7.08 18.35"], "atoms_of_the_face_that_they_are_bonded_to": "O 8.39 9.44 16.87; O 10.29 2.57 17.21"}, "notes_on_the_results": {"doubts": ["By r²SCAN+rVV10 this form wouldn't be taken up in 100 s at 100 Pa and then stay for a second, between 100 and 300 °C, so the layer may not form."]}, "run_times": ["search for a layer's packing with the learned potential PET-MAD and D3(BJ), 4 runs (133 to 199 atoms): 451 to 913 s each on 32 vCPUs (AMD EPYC).", "r²SCAN+rVV10 relaxation, with the learned potential PET-MAD choosing the steps, 3 runs (111 to 132 atoms): 24 to 164 s each on 16 vCPUs (AMD EPYC, Intel Xeon).", "r²SCAN+rVV10 single point, with a search for lower electronic states, 6 runs (111 to 174 atoms): 42 to 114 s each on 16 vCPUs (AMD EPYC, Intel Xeon).", "anneals by molecular dynamics, and relaxations with a learned potential, and not DFT, 3 runs (132 to 174 atoms): 135 to 168 s each on one shared H100.", "r²SCAN+rVV10 start of a relaxation, with the learned potential PET-MAD choosing the steps, 15 runs (132 to 174 atoms): 31 to 130 s each on 16 vCPUs (AMD EPYC, Intel Xeon).", "r²SCAN+rVV10 relaxation of a molecule in the DFT code, with the learned potential PET-MAD choosing the steps, 2 runs (10 to 31 atoms): 44 to 142 s each on 8 vCPUs (Intel Xeon).", "r²SCAN+rVV10 single point of a molecule in the DFT code, with a search for lower electronic states, 2 runs (10 to 31 atoms): 40 to 68 s each on 8 vCPUs (Intel Xeon).", "search for a layer's weakest molecule with the learned potential PET-MAD and D3(BJ) (155 atoms): 65 s on 16 vCPUs (AMD EPYC).", "rev-vdW-DF2 single point, with a search for lower electronic states, 5 runs (111 to 174 atoms): 30 to 108 s each on 16 vCPUs (AMD EPYC, Intel Xeon).", "optB88-vdW single point, with a search for lower electronic states, 5 runs (111 to 174 atoms): 28 to 201 s each on 16 vCPUs (AMD EPYC, Intel Xeon).", "HSE06-D3(BJ) single point, with a search for lower electronic states (111 atoms): 16 s on one H200.", "ωB97M-V single point, with a search for lower electronic states (111 atoms): 22 s on one H200.", "HSE06-D3(BJ) single point, with a search for lower electronic states, 4 runs (132 to 174 atoms): 317 to 536 s each on 16 vCPUs (Intel Xeon).", "ωB97M-V single point, with a search for lower electronic states, 4 runs (132 to 174 atoms): 598 to 1,814 s each on 16 vCPUs (Intel Xeon).", "rev-vdW-DF2 single point of a molecule in the DFT code, with a search for lower electronic states, 2 runs (10 to 31 atoms): 20 to 48 s each on 8 vCPUs (AMD EPYC).", "optB88-vdW single point of a molecule in the DFT code, with a search for lower electronic states, 2 runs (10 to 31 atoms): 21 to 51 s each on 8 vCPUs (AMD EPYC).", "HSE06-D3(BJ) single point of a molecule in the DFT code, with a search for lower electronic states (31 atoms): 68 s on 16 vCPUs (Intel Xeon).", "ωB97M-V single point of a molecule in the DFT code, with a search for lower electronic states (31 atoms): 66 s on 16 vCPUs (AMD EPYC).", "HSE06-D3(BJ) single point of a molecule in the DFT code, with a search for lower electronic states (10 atoms): 25 s on 8 vCPUs (AMD EPYC).", "ωB97M-V single point of a molecule in the DFT code, with a search for lower electronic states (10 atoms): 55 s on 8 vCPUs (AMD EPYC)."]}